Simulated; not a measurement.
{"formula": "SbAsSe3", "space_group": "Pnma", "property": "point defect", "of": {"defect": "interstitial H"}, "method": {"name": "r²SCAN+rVV10 supercell at one k-point, searched from several starting structures in PBEsol, corrected for its size, and set against HSE06's band edges", "program": "VASP 6.6.1, with our DFT code for the band edges and the permittivity, and pydefect 0.10.1 for the correction", "known_error": "Hydrogen's levels were 0.07 eV from measured ones on average in eight semiconductors; formation energies were 0.5 eV off for Schottky and Frenkel pairs, nearly all in halides, and a like calculation of neutral oxygen vacancies was 0.8 eV off."}, "notes": ["Charges from +1 to −1 were calculated, in a supercell of 60 atoms whose images lie 9.6 Å apart. There, at one mean-value k-point, away from Γ, VASP relaxed ten defect structures with PBEsol, and then, with r²SCAN+rVV10, the best at each charge that the defect held. A relaxation stops, often at its first step in the second functional, once it is predicted to gain under 4 meV more in the first or 8 meV in the second, and that gain is counted. One that runs out of steps may have up to 50 meV left. The size correction (after Kumagai and Oba) uses a static permittivity of 23 to 132 by axis.", "H₂ is taken as no richer than at 1000 K and 1 bar, and all else is at 0 K.", "Only its likeliest places were calculated, so a lower one may have been missed. Only the nearest neighbours are listed, so longer bonds may be left out.", "The remaining notes are on the crystal's structure and ground state.", "Without spin–orbit coupling, a narrow gap in r²SCAN+rVV10 of a compound of Sb, Te, Hg or Tl can be too wide as well as too narrow."], "values": {"host_band_gap_eV": 0.93, "stable_charges": [1, -1], "transition_levels": [{"charges": "+1/-1", "above_valence_band_eV": 0.81, "below_conduction_band_eV": 0.12}], "formation_energy_with_fermi_level_at_valence_band_top_eV": {"+1": 0.73, "-1": 2.34}, "formation_energy_with_fermi_level_in_mid_gap_eV": 1.19, "growth_for_these_energies": {"favours_the_defect": "most", "chemical_potentials_from_elements_at_0_K_eV": {"H": -0.71}, "in_equilibrium_with": ["H₂ gas at 1000 K and 1 bar"]}}, "structure": {"cell": {"a": 9.62, "b": 3.872, "c": 13.866}, "sites": [["Sb", "4c", 0.0293, 0.25, 0.1361], ["As", "4c", 0.1468, 0.25, 0.555], ["Se", "4c", 0.1656, 0.25, 0.9725], ["Se", "4c", 0.2991, 0.25, 0.7099], ["Se", "4c", 0.5023, 0.25, 0.1199]], "relaxed_in": "r²SCAN+rVV10", "starting_structure": "a calculated one from the Alexandria database"}, "ground_state": {"method": "r²SCAN+rVV10", "program": "our DFT code", "energy_above_hull_meV_per_atom": 14, "magnetic_order": "none"}, "notes_on_the_results": {"notes": ["Aligned by the mean electrostatic potential, HSE06's valence-band top lies 0.14 eV below r²SCAN+rVV10's, and its conduction-band bottom 0.14 eV above r²SCAN+rVV10's, whose gap is 0.65 eV with the supercell's settings. These values leave out spin–orbit coupling, which narrows the ground state's gap by 0.03 eV. Unless it is said below, a deep level stays put while those edges move, so its depth changes by that edge's shift.", "The level (+1/−1) takes more than one electron at once (negative U), and there the charge 0 lies 0.12 eV higher by a hydrogen-like estimate.", "At a charge of +1, it has 1 Se at 1.50 Å. At a charge of −1, it has 1 Sb at 1.75 Å."]}, "run_times": {"this_property": ["Our DFT code, r²SCAN single point, 2 runs (20 atoms): 14 s (20 k-points) and 42 s (72 k-points) on 4 vCPUs.", "Our DFT code, r²SCAN single point with band energies (20 atoms, 48 k-points, bands at 75 k-points): 3 s on one H100 GPU.", "Our DFT code, r²SCAN single point with band energies, 4 runs (20 atoms, 48 k-points): from 17 s (bands at 17 k-points) to 67 s (bands at 24 k-points) on 4 vCPUs, summing to 2.1 min.", "Our DFT code, HSE06 single point with band energies (20 atoms, 32 k-points, bands at 9 k-points): 10 min on 32 vCPUs (Intel Xeon).", "Our DFT code, r²SCAN single point with band energies (20 atoms, 48 k-points, bands at 4 k-points): 35 s on 4 vCPUs (Intel Xeon 6975P-C).", "Our DFT code, r²SCAN DFPT Γ-point phonons, permittivity and Born charges with their ground state (20 atoms, 72 k-points, further k-points of its own for the field's response): 14 s on one H100 GPU.", "pydefect, finite-size charge corrections, 10 runs: 2 to 4 s each on 4 vCPUs (AMD EPYC), summing to 30 s.", "Its runs, timed or not, include those on the perfect crystal, and any on an element, but not those behind its hull of competing phases."]}}